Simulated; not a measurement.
{"material": "amorphous As₃₅Ge₃₀Se₃₅", "family": "infrared chalcogenide glasses", "design": {"base": "Ge", "second": "Se", "second_percent": 35, "third": "As", "third_percent": 35, "fourth": null, "fourth_percent": 0}, "nominal_atomic_percent": {"As": 35.0, "Ge": 30.0, "Se": 35.0}, "method": "One cell of this glass, which learned potentials quenched from the melt and DFT then relaxed. One cell's values scatter about the glass's. The melts were cooled under a load, which was chosen to bring six trial glasses near their measured densities. So fast a quench leaves more disorder than a real glass has, and the composition may really crystallise or unmix. VASP then calculated the cells in r²SCAN+rVV10 at one k-point, without spin. A cell counts as relaxed if no force is over 0.15 eV/Å. A learned potential proposes how the ions follow a strain or a field, and directions in which it slides are pinned. That can leave one cell's modulus a fifth too high. The moduli are Voigt's averages, an upper bound. Neighbours are counted within 0.4 Å of the sum of their covalent radii but not across four-membered rings, and their means are over the atoms. The mean bond length averages each kind of bond's median. The formation energy is from the elements' crystals and molecules, whose runs had their own cutoff and k-meshes, with no correction. The electrons' responses are plain r²SCAN's. The spectrum is of independent electrons on a finer mesh, with the empty bands raised by HSE06's shift. Tauc's line is fitted where α is 100,000 to 400,000 per cm. The index is at 1550 nm, from that spectrum alone. The index leaves out the defects' absorption, below the Tauc gap or under 0.25 eV in r²SCAN. A nearly gapless cell's index can be a fifth from the others'.", "check_against_measurements": {"summary": "Against measurements on chalcogenide films and glasses, this method's mean error, and its root-mean-square error in a change, were: density 3% low and 4% (32 cases, and 1 with no value); Young's modulus 14% low and 20% (32 cases); index 7% high and 11% (18 cases); dielectric constant κ 4% high and 24% (8 cases, and 2 with no value); Tauc gap 22% low and 29% (27 cases). Over amorphous materials of all sorts, they were 1% high and 2% for 50 bond lengths, and 1% high and 13% for 53 coordination numbers. Between like materials the Tauc gap did no better than predicting no change. There were too few cases to judge dielectric constant κ. No formation energy or thermal conductivity was compared.", "properties": {"density": {"bar": "met", "least_change_taken_as_resolved": "10%"}, "Young's modulus": {"bar": "missed, with an error in a change of 20%, against a bar of 13% and 44% for predicting no change", "least_change_taken_as_resolved": "22%"}, "refractive index": {"bar": "missed, with an error in a change of 11%, against a bar of 3.5% and 22% for predicting no change", "least_change_taken_as_resolved": "13%"}, "mean bond length": {"bar": "missed, with an error in a change of 2.7% among films, against a bar of 2% and 22% for predicting no change", "least_change_taken_as_resolved": "4%"}, "mean coordination number": {"bar": "missed, with an error in a change of 13% (15% among films), against a bar of 10% and 69% for predicting no change", "least_change_taken_as_resolved": "17%"}}, "failed": {"Tauc gap, between like materials": "an error in a change of 29%, against a bar of 9% and 24% for predicting no change"}}, "atoms_in_the_cell": {"As": 36, "Ge": 31, "Se": 36}, "density_g_per_cm3": 4.617, "youngs_modulus_gpa": 23.74, "mean_coordination": 2.951, "mean_bond_length_angstrom": 2.455, "formation_energy_ev_per_atom": -0.03, "static_dielectric_constant": 14.231, "refractive_index": 3.534, "tauc_gap_ev": 0.852, "bulk_modulus_gpa": 20.347, "shear_modulus_gpa": 9.092, "electronic_dielectric_constant": 10.468, "hse06_gap_between_levels_at_gamma_ev": 0.751, "failures": [], "structure_from_the_learned_potential": {"cubic_cell_side_angstrom": 14.061, "positions_angstrom": {"As": [[8.451, 9.771, 3.471], [1.862, 9.428, 6.211], [6.331, 7.609, 10.02], [10.898, 13.116, 5.284], [12.455, 2.183, 0.541], [12.235, 1.479, 2.957], [11.679, 9.297, 1.724], [7.536, 3.563, 8.965], [0.069, 4.408, 7.773], [4.282, 0.47, 9.69], [13.854, 6.827, 3.552], [10.083, 11.123, 2.162], [13.33, 4.329, 1.425], [12.809, 10.419, 13.916], [6.632, 11.423, 2.825], [0.276, 7.989, 7.401], [5.832, 3.683, 10.722], [0.504, 4.942, 11.255], [8.698, 11.107, 0.144], [1.947, 6.884, 10.611], [1.785, 5.743, 4.446], [8.338, 6.896, 11.281], [10.068, 0.225, 3.229], [2.337, 1.807, 13.255], [6.171, 5.104, 7.56], [2.861, 2.373, 9.064], [10.829, 13.862, 13.065], [4.856, 5.668, 9.632], [0.82, 13.104, 8.079], [11.284, 5.696, 0.822], [1.778, 6.065, 6.935], [4.667, 1.243, 12.599], [0.067, 2.365, 6.353], [9.365, 6.092, 9.144], [7.541, 7.173, 7.828], [1.962, 1.035, 7.165]], "Ge": [[11.705, 11.993, 9.381], [4.663, 10.612, 4.158], [13.216, 12.458, 4.407], [5.798, 9.359, 0.252], [5.4, 3.829, 4.211], [1.143, 8.848, 3.962], [8.32, 3.079, 1.076], [13.3, 8.238, 12.879], [12.763, 7.131, 5.73], [9.009, 11.391, 5.218], [4.009, 2.967, 2.197], [0.78, 5.041, 13.688], [7.215, 5.608, 4.489], [10.479, 9.253, 7.408], [2.81, 12.571, 9.499], [9.177, 0.274, 7.128], [1.407, 2.621, 11.067], [4.529, 7.382, 4.388], [10.455, 3.496, 14.029], [7.651, 4.655, 12.038], [2.872, 8.354, 12.477], [1.658, 3.336, 4.778], [1.258, 11.855, 5.935], [5.083, 1.069, 0.945], [7.318, 1.119, 8.531], [10.753, 11.412, 12.926], [8.815, 2.042, 4.431], [4.461, 9.55, 10.741], [13.334, 13.974, 12.506], [4.254, 12.846, 12.892], [9.583, 13.693, 10.986]], "Se": [[9.82, 2.565, 6.497], [9.736, 3.409, 11.762], [13.148, 10.165, 3.569], [2.012, 1.896, 2.928], [10.557, 8.036, 5.382], [7.328, 0.254, 10.817], [6.448, 1.706, 4.661], [2.222, 12.192, 11.823], [13.271, 1.758, 10.844], [3.763, 3.541, 5.94], [7.124, 12.756, 4.828], [12.127, 5.033, 6.598], [5.545, 9.198, 5.801], [1.013, 7.37, 0.265], [3.099, 4.04, 14.028], [11.586, 6.594, 12.677], [5.854, 11.08, 12.196], [4.976, 7.299, 13.207], [3.223, 9.081, 2.707], [6.325, 7.022, 2.728], [7.494, 0.838, 1.073], [13.416, 11.956, 10.918], [8.176, 8.806, 13.962], [10.901, 0.238, 8.973], [5.315, 0.284, 7.574], [6.85, 4.704, 0.249], [8.967, 4.127, 3.215], [3.3, 12.519, 4.811], [10.937, 7.975, 9.301], [13.534, 13.608, 2.338], [8.569, 10.634, 7.456], [0.136, 8.478, 10.705], [9.735, 11.178, 10.635], [12.306, 10.827, 7.417], [4.042, 12.951, 1.215], [4.073, 10.762, 8.652]]}}, "structure_relaxed_by_dft": {"cubic_cell_side_angstrom": 14.099, "positions_angstrom": {"As": [[8.327, 9.832, 3.515], [1.838, 9.454, 6.315], [6.647, 7.722, 9.831], [11.06, 13.125, 5.306], [12.534, 2.1, 0.617], [12.14, 1.608, 3.083], [11.057, 8.805, 1.39], [7.575, 3.52, 8.871], [13.931, 4.435, 7.634], [4.22, 0.526, 9.748], [14.001, 7.014, 3.476], [10.062, 10.906, 2.094], [13.463, 4.279, 1.453], [12.512, 10.067, 0.026], [6.597, 11.618, 2.983], [0.181, 7.99, 7.393], [5.908, 3.818, 10.68], [0.537, 4.891, 11.297], [8.556, 11.215, 0.142], [1.971, 6.766, 10.567], [1.824, 5.825, 4.418], [8.54, 6.902, 11.187], [10.148, 0.07, 3.182], [2.385, 1.821, 13.253], [6.292, 5.14, 7.474], [2.826, 2.41, 9.052], [10.724, 13.948, 13.145], [5.035, 5.833, 9.555], [0.696, 13.29, 8.209], [11.407, 5.62, 0.749], [1.66, 6.04, 6.914], [4.731, 1.316, 12.621], [0.062, 2.397, 6.251], [9.621, 5.921, 9.143], [7.895, 7.034, 7.711], [1.941, 1.08, 7.181]], "Ge": [[11.594, 11.979, 9.496], [4.661, 10.715, 4.322], [13.379, 12.351, 4.531], [5.694, 9.324, 0.346], [5.49, 3.821, 4.185], [1.15, 9.078, 4.0], [8.414, 3.069, 1.015], [13.339, 8.124, 12.894], [12.813, 7.244, 5.578], [9.16, 11.399, 5.246], [4.101, 3.118, 2.119], [0.888, 5.006, 13.744], [7.342, 5.541, 4.569], [10.563, 9.244, 7.406], [2.624, 12.752, 9.707], [9.151, 0.1, 7.165], [1.418, 2.568, 11.086], [4.575, 7.474, 4.664], [10.554, 3.405, 14.029], [7.752, 4.72, 12.023], [2.914, 8.187, 12.444], [1.7, 3.407, 4.7], [1.222, 11.867, 6.184], [5.188, 1.189, 0.938], [7.298, 1.067, 8.527], [10.639, 11.423, 12.911], [8.777, 1.861, 4.339], [4.51, 9.552, 10.869], [13.232, 13.909, 12.646], [4.186, 13.022, 13.011], [9.527, 13.836, 11.066]], "Se": [[9.707, 2.418, 6.441], [9.816, 3.399, 11.755], [13.562, 10.468, 3.099], [2.112, 2.008, 2.821], [10.713, 8.339, 5.218], [7.335, 0.527, 10.908], [6.373, 1.607, 4.503], [2.023, 12.669, 12.062], [13.296, 1.694, 11.008], [3.805, 3.595, 5.902], [7.292, 12.85, 5.022], [12.061, 5.089, 6.245], [5.586, 9.38, 6.002], [1.183, 7.363, 0.173], [3.218, 4.091, 13.932], [11.858, 6.268, 12.585], [5.644, 11.199, 12.375], [4.916, 7.198, 13.383], [3.371, 9.088, 2.901], [6.382, 7.087, 2.958], [7.579, 0.841, 0.96], [13.276, 11.849, 11.051], [8.003, 8.923, 13.788], [10.887, 0.226, 9.049], [5.286, 0.098, 7.671], [7.039, 4.807, 0.229], [9.041, 4.012, 3.207], [3.249, 12.565, 4.977], [11.126, 7.875, 9.207], [13.772, 13.95, 2.772], [8.648, 10.59, 7.465], [0.175, 8.429, 10.736], [9.507, 11.344, 10.649], [12.368, 10.845, 7.565], [4.04, 13.175, 1.306], [3.647, 10.765, 8.95]]}}, "run_times": ["melt and quench on a learned NEP in LAMMPS, and an anneal on PET-MAD-S 1.6, 6 runs (97 to 103 atoms): 1,008 to 1,659 s each on 4 vCPUs (AMD EPYC).", "r²SCAN+rVV10 relaxation in VASP, 6 runs (97 to 103 atoms): 287 to 1,244 s each on 16 vCPUs (AMD EPYC, Intel Xeon).", "r²SCAN response to a field in VASP, 4 runs (97 to 103 atoms): 1,542 to 3,059 s each on 16 vCPUs (AMD EPYC).", "r²SCAN+rVV10 force constants in VASP, 4 runs (97 to 103 atoms): 534 to 862 s each on 16 vCPUs (AMD EPYC).", "r²SCAN+rVV10 elastic constants in VASP, 6 runs (97 to 103 atoms): 588 to 1,104 s each on 16 vCPUs (AMD EPYC).", "HSE06 levels in VASP, 4 runs (97 to 103 atoms): 221 to 532 s each on 16 vCPUs (AMD EPYC).", "r²SCAN optical spectrum in VASP, 4 runs (97 to 103 atoms): 378 to 640 s each on 16 vCPUs (AMD EPYC, Intel Xeon)."]}